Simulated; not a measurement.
{"formula": "Cs3Sr2PaO6", "space_group": "C2/m", "property": "spin–orbit splittings at the band edges", "method": {"name": "r²SCAN with spin–orbit coupling", "program": "dft", "known_error": "In our tests on 11 semiconductors with no atom heavier than tellurium, r²SCAN's split-off energies were typically 5% under the measured ones (in Carrier and Wei, arXiv:cond-mat/0403409), while its gaps are usually too narrow, and its spin splittings have had only one test against measurement (Sakano et al., arXiv:1205.3005)."}, "notes": ["The bands, and so the gap, were made self-consistent with spin–orbit coupling, with no atom moved.", "The crystal has an inversion, which with time reversal keeps every level twofold, so no band's spins are split.", "Coordinates of k are in the reciprocal axes of the conventional cell.", "The remaining notes are on the crystal's structure and ground state.", "Few compounds of Pa have been made, so a missing competing phase is likelier than usual.", "Where empty 5f levels set the gap, that in r²SCAN can be far narrower than a hybrid functional's, and we haven't tested it against measurement.", "With spin–orbit coupling a gap in r²SCAN is usually too narrow, so it needn't be nearer the real one than the gap without."], "structure": {"cell": {"a": 6.434, "b": 11.139, "c": 7.18, "beta": 107.18}, "sites": [["Cs", "2a", 0, 0, 0], ["Cs", "4g", 0, 0.3306, 0], ["Sr", "4h", 0, 0.1666, 0.5], ["Pa", "2d", 0, 0.5, 0.5], ["O", "4i", 0.2666, 0, 0.6749], ["O", "8j", 0.2029, 0.3544, 0.671]], "relaxed_in": "r²SCAN", "starting_structure": "a calculated one from the Alexandria database"}, "values": {"r²SCAN_gap_without_the_coupling_eV": 3.28, "r²SCAN_gap_with_the_coupling_eV": 3.01, "valence_top_at": "zone-boundary point k = (0, 1, 0)", "conduction_bottom_at": "zone-boundary point k = (0.5, 0.5, −0.5)", "valence_spin_splitting_meV": 0, "valence_spin_splitting_coefficient_α_eV_Å": 0, "conduction_spin_splitting_meV": 0, "conduction_spin_splitting_coefficient_α_eV_Å": 0}, "ground_state": {"method": "r²SCAN", "program": "dft", "energy_above_hull_meV_per_atom": 0, "magnetic_order": "none"}, "notes_on_the_results": {"notes": ["Without the coupling, neither edge is a threefold level that lies clear of the other bands, so no split-off energy is given."]}, "run_times": {"this_property": ["r²SCAN+SOC single point with band energies (12 atoms, 36 k-points, with a search for the band edges over many further k-points): 27 s on 16 vCPUs (Intel Xeon)."]}}